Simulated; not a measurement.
{"formula": "PbBi2O6", "space_group": "P4_2/mnm", "property": "band gap", "method": {"name": "HSE06, without phonons or spin–orbit coupling, but for the values that name the coupling", "program": "dft", "known_error": "In our tests HSE06 closed several narrow gaps, of up to 0.3 eV, and an optical one of 0.75 eV. A zero can also be false where the real crystal has a lower symmetry."}, "notes": ["The calculation keeps the crystal's symmetry, so it could miss a gap that needs orbitals or charges to order, or atoms to pair."], "caution": "The crystal's structure or ground state is in some doubt; see the notes after the results.", "values": {"band_gap_eV": 0.0, "band_gap_with_spin_orbit_eV": 0.0}, "measured": ["Measured on PbBi2O6 (PbSb2O6 type, P-31m): band gap 1.92 eV.", "Measured on PbBi2O6 (PbSb2O6 type, P-31m): optical gap 1.92 eV (diffuse reflectance)."], "structure": {"cell": {"a": 5.063, "c": 10.479}, "sites": [["Pb", "2a", 0, 0, 0], ["Bi", "4e", 0, 0, 0.3331], ["O", "4f", 0.3065, 0.3065, 0], ["O", "8j", 0.3088, 0.3088, 0.3343]], "relaxed_in": "r²SCAN", "starting_structure": "a calculated one from the Open Quantum Materials Database"}, "ground_state": {"method": "r²SCAN", "program": "dft", "energy_above_hull_meV_per_atom": 61, "band_gap_eV": 0.0, "band_gap_with_spin_orbit_eV": 0.0, "magnetic_order": "none"}, "notes_on_the_results": {"notes": ["The valence and conduction bands overlap, by at least 0.33 eV.", "When HSE06 is made self-consistent with spin–orbit coupling, any gap is still under 0.05 eV.", "The remaining notes are on the crystal's structure and ground state.", "Learned potentials relaxed some other structures of this formula and put them higher, and DFT didn't calculate them, so one may still be lower.", "By the formula's charges, its Bi has a partly filled s shell, so in the real crystal those ions may split into two valences and open a gap. In our tests BaBiO₃, SrBiO₃ and BiO₂ were metals with one Bi site, but had gaps in lower forms with two."]}, "run_times": {"this_property": ["HSE06 single point with band energies (18 atoms, 64 k-points, bands at 5 k-points): 29 s on 16 vCPUs (AMD EPYC).", "HSE06+SOC single point with band energies (18 atoms, 64 k-points, bands at 1 k-point): 85 s on 32 vCPUs (AMD EPYC).", "Together these used 53 vCPU-minutes."]}}